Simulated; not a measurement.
{"material": "MgSe₀.₁₈₇₅Te₀.₈₁₂₅/In₀.₃₁₂₅Al₀.₆₈₇₅Sb on MgSe₀.₁₈₇₅Te₀.₈₁₂₅(110)", "family": "junctions between semiconductors of different families", "design": {"substrate": "MgSe0.1875Te0.8125", "face": "110", "first": "MgSe0.1875Te0.8125", "second": "In0.3125Al0.6875Sb"}, "junction": "MgSe₀.₁₈₇₅Te₀.₈₁₂₅/In₀.₃₁₂₅Al₀.₆₈₇₅Sb on MgSe₀.₁₈₇₅Te₀.₈₁₂₅(110)", "substrate": "MgSe0.1875Te0.8125", "face": "110", "method": "VASP. Each layer is strained to the substrate's lattice and relaxed in r²SCAN+rVV10. Its band edges are HSE06's, plus the shift that spin–orbit coupling gives the valence edge in r²SCAN. A superlattice of the two, relaxed in r²SCAN, lines them up. An alloy's conduction edge is the centre of its lowest unfolded valley. Its valence edge comes from the centre of its cell's three top levels, split again by the standard three-band formula, with its parents' calculated splitting under this strain and the cell's own strength of spin–orbit coupling.", "check_against_measurements": {"summary": "Against 14 measured junctions between families, the barrier for holes missed by 0.38 eV on average and by up to 0.75. Ten have germanium or its tin alloy as one side, six of them from one laboratory, and all ten steps came out too large in size. Only two join a III–V to a II–VI, and both came out about 0.2 eV too small. The other two, with silicon and copper chloride, came out 0.6 eV too small, and silicon-rich layers were left out of these rules after that was seen. Ten were measured on (001), where the offset depends on the interface's make-up, and all were calculated on (110). Barriers for electrons missed by 0.34 on average, their changes were no better than predicting none, and the gaps weren't scored.", "properties": {"barrier for holes": {"bar": "missed, with values 0.38 eV off on average against a bar of 0.34, though its error in a change is 0.17 where predicting no change has 0.49", "least_change_taken_as_resolved": "0.65 eV"}}, "failed": {"barrier for electrons": "an error in a change of 0.34 eV, against a bar of 0.17 and 0.33 for predicting no change"}}, "limits": "The atoms are at rest and the interfaces abrupt. Each layer is taken as coherent and uniform, whether or not it could be grown so. This method's gaps are mostly too small, by up to about 0.3 eV in cubic III–V compounds, 0.5 in cubic II–VI ones and 0.9 in ZnO, so it can close a narrow gap that is really open. Real interfaces between families mix and dope each other, which is left out. Against the centre of the top levels in cells of 256 atoms, in r²SCAN without spin–orbit coupling, an alloy's valence edge was mostly within 0.04 eV, but up to 0.12 too low in alloys of very unlike anions, whose highest, partly localised level lay up to 0.18 above it. The small cell also mixes the valleys, so the conduction edge can lie 0.3 eV above the cell's lowest level, and is then uncertain by about 0.1.", "definition": "A barrier is the step in energy that a carrier meets in passing from the first layer into the second, as the mean of the superlattice's two interfaces. For electrons it is the second layer's conduction edge less the first's, and for holes the first layer's valence edge less the second's.", "barriers_eV": {"HSE06": {"electrons": -0.239, "holes": -1.553}, "HSE06 with spin–orbit coupling": {"electrons": -0.239, "holes": -1.493}}, "alignment_as_calculated": "of type I, with both carriers in the second layer, though its smaller barrier is near enough to zero for the method's error to change the type", "first_layer": {"material": "MgSe0.1875Te0.8125", "cell": "one special quasirandom structure of 32 atoms", "unstrained_a_by_Vegards_law_A": 6.355, "mean_strain_in_plane_percent": 0.0, "strain_along_growth_axis_percent": -0.1, "mean_tensile_stress_in_plane_GPa": 0.0, "mean_bond_lengths_A": {"Mg–Se": 2.609, "Mg–Te": 2.787}, "band_gap_eV": {"HSE06": 3.107, "HSE06 with spin–orbit coupling": 2.877}, "HSE06_valleys_above_conduction_edge_eV": {"Γ": [0.0], "X": [0.41, 0.43, 0.38], "Δ": [0.56, 0.58, 0.53], "L": [0.99, 0.99, 1.0, 1.0]}, "splitting_of_top_two_valence_bands_from_its_parents_under_this_strain_eV": 0.0, "small_cells_own_highest_level_above_the_valence_edge_eV": 0.026, "structure_before_relaxing": {"cell_A": [[8.987, 0.0, 0.0], [0.0, 12.71, 0.0], [0.0, 0.0, 8.987]], "symbols": ["Mg", "Se", "Mg", "Se", "Mg", "Te", "Mg", "Te", "Mg", "Se", "Mg", "Te", "Mg", "Te", "Mg", "Te", "Mg", "Te", "Mg", "Te", "Mg", "Te", "Mg", "Te", "Mg", "Te", "Mg", "Te", "Mg", "Te", "Mg", "Te"], "positions_A": [[0.0, 0.0, 1.123], [0.0, 1.589, 3.37], [2.247, 3.178, 3.37], [2.247, 4.766, 1.123], [0.0, 0.0, 5.617], [0.0, 1.589, 7.864], [2.247, 3.178, 7.864], [2.247, 4.766, 5.617], [0.0, 6.355, 1.123], [0.0, 7.944, 3.37], [2.247, 9.532, 3.37], [2.247, 11.121, 1.123], [0.0, 6.355, 5.617], [0.0, 7.944, 7.864], [2.247, 9.532, 7.864], [2.247, 11.121, 5.617], [4.494, 0.0, 1.123], [4.494, 1.589, 3.37], [6.74, 3.178, 3.37], [6.74, 4.766, 1.123], [4.494, 0.0, 5.617], [4.494, 1.589, 7.864], [6.74, 3.178, 7.864], [6.74, 4.766, 5.617], [4.494, 6.355, 1.123], [4.494, 7.944, 3.37], [6.74, 9.532, 3.37], [6.74, 11.121, 1.123], [4.494, 6.355, 5.617], [4.494, 7.944, 7.864], [6.74, 9.532, 7.864], [6.74, 11.121, 5.617]]}, "structure_after_relaxing": {"cell_A": [[8.987, 0.0, 0.0], [0.0, 12.71, 0.0], [0.0, 0.0, 8.978]], "symbols": ["Mg", "Se", "Mg", "Se", "Mg", "Te", "Mg", "Te", "Mg", "Se", "Mg", "Te", "Mg", "Te", "Mg", "Te", "Mg", "Te", "Mg", "Te", "Mg", "Te", "Mg", "Te", "Mg", "Te", "Mg", "Te", "Mg", "Te", "Mg", "Te"], "positions_A": [[0.011, 0.093, 1.215], [0.023, 1.623, 3.326], [2.114, 3.182, 3.255], [2.21, 4.767, 1.178], [0.027, 0.139, 5.471], [0.033, 1.608, 7.858], [2.222, 3.314, 7.991], [2.196, 4.742, 5.578], [0.127, 6.339, 1.256], [0.008, 7.898, 3.352], [2.108, 9.426, 3.368], [2.212, 11.117, 1.165], [0.007, 6.444, 5.511], [0.012, 7.885, 7.897], [2.22, 9.548, 7.856], [2.208, 11.123, 5.569], [4.495, -0.013, 1.15], [4.466, 1.652, 3.357], [6.864, 3.088, 3.357], [6.785, 4.791, 1.171], [4.492, -0.005, 5.586], [4.465, 1.627, 7.871], [6.764, 3.206, 7.878], [6.776, 4.765, 5.575], [4.38, 6.227, 1.149], [4.467, 7.932, 3.337], [6.854, 9.403, 3.339], [6.783, 11.123, 1.156], [4.472, 6.325, 5.585], [4.481, 7.907, 7.881], [6.767, 9.54, 7.855], [6.798, 11.124, 5.554]]}}, "second_layer": {"material": "In0.3125Al0.6875Sb", "cell": "one special quasirandom structure of 32 atoms", "unstrained_a_by_Vegards_law_A": 6.278, "mean_strain_in_plane_percent": 1.23, "strain_along_growth_axis_percent": -0.87, "mean_tensile_stress_in_plane_GPa": 1.4, "mean_bond_lengths_A": {"Al–Sb": 2.697, "In–Sb": 2.817}, "band_gap_eV": {"HSE06": 1.314, "HSE06 with spin–orbit coupling": 1.146}, "HSE06_valleys_above_conduction_edge_eV": {"Γ": [0.0], "L": [0.04, 0.02, 0.19, 0.19], "X": [0.36, 0.35, 0.27], "Δ": [0.28, 0.27, 0.27]}, "splitting_of_top_two_valence_bands_from_its_parents_under_this_strain_eV": 0.101, "small_cells_own_highest_level_above_the_valence_edge_eV": 0.013, "structure_before_relaxing": {"cell_A": [[8.987, 0.0, 0.0], [0.0, 12.71, 0.0], [0.0, 0.0, 8.814]], "symbols": ["In", "Sb", "Al", "Sb", "In", "Sb", "In", "Sb", "Al", "Sb", "In", "Sb", "Al", "Sb", "Al", "Sb", "In", "Sb", "Al", "Sb", "Al", "Sb", "Al", "Sb", "Al", "Sb", "Al", "Sb", "Al", "Sb", "Al", "Sb"], "positions_A": [[0.0, 0.0, 1.102], [0.0, 1.589, 3.305], [2.247, 3.178, 3.305], [2.247, 4.766, 1.102], [0.0, 0.0, 5.509], [0.0, 1.589, 7.712], [2.247, 3.178, 7.712], [2.247, 4.766, 5.509], [0.0, 6.355, 1.102], [0.0, 7.944, 3.305], [2.247, 9.532, 3.305], [2.247, 11.121, 1.102], [0.0, 6.355, 5.509], [0.0, 7.944, 7.712], [2.247, 9.532, 7.712], [2.247, 11.121, 5.509], [4.494, 0.0, 1.102], [4.494, 1.589, 3.305], [6.74, 3.178, 3.305], [6.74, 4.766, 1.102], [4.494, 0.0, 5.509], [4.494, 1.589, 7.712], [6.74, 3.178, 7.712], [6.74, 4.766, 5.509], [4.494, 6.355, 1.102], [4.494, 7.944, 3.305], [6.74, 9.532, 3.305], [6.74, 11.121, 1.102], [4.494, 6.355, 5.509], [4.494, 7.944, 7.712], [6.74, 9.532, 7.712], [6.74, 11.121, 5.509]]}, "structure_after_relaxing": {"cell_A": [[8.987, 0.0, 0.0], [0.0, 12.71, 0.0], [0.0, 0.0, 8.802]], "symbols": ["In", "Sb", "Al", "Sb", "In", "Sb", "In", "Sb", "Al", "Sb", "In", "Sb", "Al", "Sb", "Al", "Sb", "In", "Sb", "Al", "Sb", "Al", "Sb", "Al", "Sb", "Al", "Sb", "Al", "Sb", "Al", "Sb", "Al", "Sb"], "positions_A": [[-0.033, -0.012, 1.11], [0.003, 1.752, 3.303], [2.263, 3.237, 3.314], [2.255, 4.871, 1.181], [-0.028, -0.018, 5.493], [-0.095, 1.693, 7.701], [2.265, 3.228, 7.69], [2.248, 4.891, 5.42], [-0.028, 6.348, 1.096], [-0.094, 7.877, 3.311], [2.259, 9.458, 3.319], [2.246, 11.056, 1.017], [-0.026, 6.347, 5.504], [0.001, 7.932, 7.689], [2.26, 9.464, 7.682], [2.333, 11.134, 5.583], [4.524, -0.009, 1.108], [4.495, 1.676, 3.383], [6.727, 3.231, 3.314], [6.728, 4.779, 1.091], [4.525, -0.006, 5.496], [4.591, 1.616, 7.62], [6.724, 3.233, 7.689], [6.739, 4.798, 5.511], [4.518, 6.343, 1.096], [4.587, 7.857, 3.301], [6.727, 9.458, 3.317], [6.739, 10.957, 1.11], [4.52, 6.345, 5.505], [4.493, 7.912, 7.7], [6.727, 9.456, 7.684], [6.656, 11.036, 5.49]]}}, "superlattice_before_relaxing": {"cell_A": [[8.987, 0.0, 0.0], [0.0, 12.71, 0.0], [0.0, 0.0, 35.559]], "symbols": ["Mg", "Se", "Mg", "Se", "Mg", "Te", "Mg", "Te", "Mg", "Se", "Mg", "Te", "Mg", "Te", "Mg", "Te", "Mg", "Te", "Mg", "Te", "Mg", "Te", "Mg", "Te", "Mg", "Te", "Mg", "Te", "Mg", "Te", "Mg", "Te", "Mg", "Se", "Mg", "Se", "Mg", "Te", "Mg", "Te", "Mg", "Se", "Mg", "Te", "Mg", "Te", "Mg", "Te", "Mg", "Te", "Mg", "Te", "Mg", "Te", "Mg", "Te", "Mg", "Te", "Mg", "Te", "Mg", "Te", "Mg", "Te", "In", "Sb", "Al", "Sb", "In", "Sb", "In", "Sb", "Al", "Sb", "In", "Sb", "Al", "Sb", "Al", "Sb", "In", "Sb", "Al", "Sb", "Al", "Sb", "Al", "Sb", "Al", "Sb", "Al", "Sb", "Al", "Sb", "Al", "Sb", "In", "Sb", "Al", "Sb", "In", "Sb", "In", "Sb", "Al", "Sb", "In", "Sb", "Al", "Sb", "Al", "Sb", "In", "Sb", "Al", "Sb", "Al", "Sb", "Al", "Sb", "Al", "Sb", "Al", "Sb", "Al", "Sb", "Al", "Sb"], "positions_A": [[0.011, 0.093, 1.215], [0.023, 1.623, 3.326], [2.114, 3.182, 3.255], [2.21, 4.767, 1.178], [0.027, 0.139, 5.471], [0.033, 1.608, 7.858], [2.222, 3.314, 7.991], [2.196, 4.742, 5.578], [0.127, 6.339, 1.256], [0.008, 7.898, 3.352], [2.108, 9.426, 3.368], [2.212, 11.117, 1.165], [0.007, 6.444, 5.511], [0.012, 7.885, 7.897], [2.22, 9.548, 7.856], [2.208, 11.123, 5.569], [4.495, 12.697, 1.15], [4.466, 1.652, 3.357], [6.864, 3.088, 3.357], [6.785, 4.791, 1.171], [4.492, 12.705, 5.586], [4.465, 1.627, 7.871], [6.764, 3.206, 7.878], [6.776, 4.765, 5.575], [4.38, 6.227, 1.149], [4.467, 7.932, 3.337], [6.854, 9.403, 3.339], [6.783, 11.123, 1.156], [4.472, 6.325, 5.585], [4.481, 7.907, 7.881], [6.767, 9.54, 7.855], [6.798, 11.124, 5.554], [0.011, 0.093, 10.193], [0.023, 1.623, 12.304], [2.114, 3.182, 12.233], [2.21, 4.767, 10.156], [0.027, 0.139, 14.449], [0.033, 1.608, 16.836], [2.222, 3.314, 16.969], [2.196, 4.742, 14.556], [0.127, 6.339, 10.234], [0.008, 7.898, 12.33], [2.108, 9.426, 12.346], [2.212, 11.117, 10.143], [0.007, 6.444, 14.489], [0.012, 7.885, 16.874], [2.22, 9.548, 16.834], [2.208, 11.123, 14.547], [4.495, 12.697, 10.128], [4.466, 1.652, 12.335], [6.864, 3.088, 12.335], [6.785, 4.791, 10.149], [4.492, 12.705, 14.564], [4.465, 1.627, 16.849], [6.764, 3.206, 16.855], [6.776, 4.765, 14.553], [4.38, 6.227, 10.127], [4.467, 7.932, 12.315], [6.854, 9.403, 12.317], [6.783, 11.123, 10.134], [4.472, 6.325, 14.563], [4.481, 7.907, 16.859], [6.767, 9.54, 16.833], [6.798, 11.124, 14.532], [8.954, 12.698, 19.066], [0.003, 1.752, 21.259], [2.263, 3.237, 21.27], [2.255, 4.871, 19.137], [8.959, 12.692, 23.449], [8.893, 1.693, 25.657], [2.265, 3.228, 25.646], [2.248, 4.891, 23.376], [8.96, 6.348, 19.052], [8.894, 7.877, 21.267], [2.259, 9.458, 21.275], [2.246, 11.056, 18.973], [8.961, 6.347, 23.46], [0.001, 7.932, 25.645], [2.26, 9.464, 25.638], [2.333, 11.134, 23.539], [4.524, 12.701, 19.064], [4.495, 1.676, 21.339], [6.727, 3.231, 21.269], [6.728, 4.779, 19.046], [4.525, 12.704, 23.452], [4.591, 1.616, 25.575], [6.724, 3.233, 25.645], [6.739, 4.798, 23.467], [4.518, 6.343, 19.051], [4.587, 7.857, 21.257], [6.727, 9.458, 21.273], [6.739, 10.957, 19.066], [4.52, 6.345, 23.46], [4.493, 7.912, 25.656], [6.727, 9.456, 25.64], [6.656, 11.036, 23.446], [8.954, 12.698, 27.867], [0.003, 1.752, 30.061], [2.263, 3.237, 30.071], [2.255, 4.871, 27.938], [8.959, 12.692, 32.25], [8.893, 1.693, 34.458], [2.265, 3.228, 34.448], [2.248, 4.891, 32.178], [8.96, 6.348, 27.853], [8.894, 7.877, 30.068], [2.259, 9.458, 30.076], [2.246, 11.056, 27.774], [8.961, 6.347, 32.262], [0.001, 7.932, 34.446], [2.26, 9.464, 34.439], [2.333, 11.134, 32.34], [4.524, 12.701, 27.866], [4.495, 1.676, 30.14], [6.727, 3.231, 30.071], [6.728, 4.779, 27.848], [4.525, 12.704, 32.253], [4.591, 1.616, 34.377], [6.724, 3.233, 34.447], [6.739, 4.798, 32.269], [4.518, 6.343, 27.853], [4.587, 7.857, 30.058], [6.727, 9.458, 30.075], [6.739, 10.957, 27.867], [4.52, 6.345, 32.262], [4.493, 7.912, 34.457], [6.727, 9.456, 34.442], [6.656, 11.036, 32.248]]}, "superlattice_after_relaxing": {"cell_A": [[8.987, 0.0, 0.0], [0.0, 12.71, 0.0], [0.0, 0.0, 35.559]], "symbols": ["Mg", "Se", "Mg", "Se", "Mg", "Te", "Mg", "Te", "Mg", "Se", "Mg", "Te", "Mg", "Te", "Mg", "Te", "Mg", "Te", "Mg", "Te", "Mg", "Te", "Mg", "Te", "Mg", "Te", "Mg", "Te", "Mg", "Te", "Mg", "Te", "Mg", "Se", "Mg", "Se", "Mg", "Te", "Mg", "Te", "Mg", "Se", "Mg", "Te", "Mg", "Te", "Mg", "Te", "Mg", "Te", "Mg", "Te", "Mg", "Te", "Mg", "Te", "Mg", "Te", "Mg", "Te", "Mg", "Te", "Mg", "Te", "In", "Sb", "Al", "Sb", "In", "Sb", "In", "Sb", "Al", "Sb", "In", "Sb", "Al", "Sb", "Al", "Sb", "In", "Sb", "Al", "Sb", "Al", "Sb", "Al", "Sb", "Al", "Sb", "Al", "Sb", "Al", "Sb", "Al", "Sb", "In", "Sb", "Al", "Sb", "In", "Sb", "In", "Sb", "Al", "Sb", "In", "Sb", "Al", "Sb", "Al", "Sb", "In", "Sb", "Al", "Sb", "Al", "Sb", "Al", "Sb", "Al", "Sb", "Al", "Sb", "Al", "Sb", "Al", "Sb"], "positions_A": [[-0.012, 0.002, 1.265], [0.027, 1.507, 3.377], [2.129, 3.07, 3.224], [2.196, 4.732, 1.208], [0.014, 0.012, 5.498], [0.024, 1.504, 7.852], [2.223, 3.197, 7.937], [2.208, 4.629, 5.543], [0.12, 6.341, 1.154], [0.015, 7.788, 3.339], [2.128, 9.289, 3.335], [2.208, 10.98, 1.098], [0.012, 6.32, 5.473], [0.013, 7.774, 7.849], [2.231, 9.43, 7.801], [2.207, 11.01, 5.516], [4.51, 12.587, 1.096], [4.466, 1.513, 3.329], [6.857, 2.954, 3.286], [6.759, 4.722, 1.101], [4.485, 12.599, 5.574], [4.464, 1.516, 7.844], [6.754, 3.099, 7.81], [6.784, 4.641, 5.499], [4.346, 6.202, 1.084], [4.483, 7.812, 3.349], [6.863, 9.26, 3.329], [6.783, 10.947, 1.095], [4.488, 6.197, 5.582], [4.48, 7.783, 7.866], [6.757, 9.41, 7.813], [6.783, 11.01, 5.516], [-0.004, -0.025, 10.171], [0.026, 1.504, 12.264], [2.131, 3.056, 12.153], [2.201, 4.654, 10.092], [0.009, -0.019, 14.38], [-0.007, 1.543, 16.693], [2.233, 3.192, 16.821], [2.196, 4.649, 14.436], [0.111, 6.225, 10.181], [0.018, 7.784, 12.281], [2.127, 9.301, 12.279], [2.206, 11.001, 10.085], [0.002, 6.333, 14.437], [-0.008, 7.77, 16.871], [2.234, 9.442, 16.816], [2.198, 10.971, 14.492], [4.495, 12.57, 10.084], [4.467, 1.51, 12.303], [6.857, 2.955, 12.285], [6.775, 4.664, 10.097], [4.49, 12.546, 14.527], [4.499, 1.551, 16.744], [6.752, 3.19, 16.844], [6.786, 4.659, 14.483], [4.373, 6.102, 10.107], [4.476, 7.803, 12.304], [6.86, 9.268, 12.268], [6.779, 10.994, 10.09], [4.487, 6.185, 14.549], [4.502, 7.785, 16.87], [6.754, 9.472, 16.843], [6.791, 10.968, 14.485], [8.975, 12.762, 19.166], [0.002, 1.907, 21.276], [2.263, 3.391, 21.292], [2.255, 4.877, 19.071], [8.958, 12.815, 23.459], [8.892, 1.812, 25.684], [2.263, 3.354, 25.684], [2.247, 5.025, 23.413], [8.973, 6.334, 19.18], [8.9, 8.013, 21.281], [2.262, 9.604, 21.303], [2.252, 11.16, 18.982], [8.963, 6.488, 23.485], [0.003, 8.063, 25.674], [2.26, 9.595, 25.684], [2.335, 11.259, 23.582], [4.505, 12.775, 19.216], [4.493, 1.835, 21.401], [6.726, 3.382, 21.334], [6.732, 4.844, 19.098], [4.526, 12.828, 23.493], [4.594, 1.744, 25.615], [6.728, 3.362, 25.693], [6.742, 4.938, 23.527], [4.509, 6.346, 19.16], [4.582, 7.988, 21.269], [6.726, 9.6, 21.298], [6.735, 11.093, 19.099], [4.519, 6.482, 23.483], [4.492, 8.042, 25.683], [6.729, 9.583, 25.687], [6.654, 11.152, 23.491], [8.956, 12.83, 27.916], [0.001, 1.878, 30.126], [2.262, 3.365, 30.13], [2.254, 4.996, 27.987], [8.961, 12.845, 32.349], [8.889, 1.726, 34.66], [2.251, 3.241, 34.439], [2.253, 5.017, 32.251], [8.963, 6.476, 27.879], [8.893, 7.994, 30.095], [2.259, 9.577, 30.13], [2.245, 11.179, 27.826], [8.96, 6.474, 32.294], [0.018, 8.042, 34.456], [2.259, 9.542, 34.375], [2.342, 11.296, 32.369], [4.523, 12.825, 27.907], [4.498, 1.812, 30.174], [6.73, 3.364, 30.111], [6.732, 4.909, 27.89], [4.527, 12.873, 32.306], [4.598, 1.66, 34.516], [6.74, 3.254, 34.417], [6.74, 4.915, 32.315], [4.518, 6.468, 27.875], [4.591, 7.976, 30.078], [6.729, 9.585, 30.117], [6.741, 11.085, 27.911], [4.526, 6.485, 32.292], [4.478, 8.01, 34.481], [6.732, 9.5, 34.378], [6.653, 11.187, 32.279]]}, "run_times": ["r²SCAN+rVV10 relaxation of a strained layer in VASP, 2 runs (32 atoms): 1,556 to 4,839 s each on 16 vCPUs (AMD EPYC).", "r²SCAN and HSE06 levels of a strained layer in VASP, 2 runs (32 atoms): 1,543 to 1,726 s each on 16 vCPUs (AMD EPYC).", "r²SCAN levels of a strained layer, without and with spin–orbit coupling, in VASP, 2 runs (32 atoms): 931 to 1,138 s each on 16 vCPUs (AMD EPYC, Intel Xeon).", "r²SCAN relaxation of the superlattice in VASP (128 atoms): 2,782 s on 60 vCPUs (AMD EPYC)."]}